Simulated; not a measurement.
{"formula": "Zr3O3N2", "space_group": "Cm", "property": "point defect", "of": {"defect": "Al on Zr's site", "site": ["Zr", "2a", 0.7173, 0, 0.8711]}, "method": {"name": "HSE06 supercell at one k-point, with the atoms held where r²SCAN left them after a search in PBEsol, and corrected for its size", "program": "VASP 6.6.1, with our DFT code for the band gap and the permittivities, and pydefect 0.10.1 for the correction", "known_error": "Only two deep acceptors' levels were checked, which were 0.06 and 0.13 eV deeper than measured; it binds localised holes less deeply than our study in r²SCAN, by up to 2 eV in the widest gaps."}, "notes": ["Only the nearest neighbours are listed, so longer bonds may be left out.", "The remaining notes are on the crystal's structure and ground state.", "The gap in r²SCAN is typically 20 to 30% too narrow, by our tests."], "caution": "Some of these results are doubtful; see the notes after them.", "structure": {"cell": {"a": 10.599, "b": 4.053, "c": 10.655, "beta": 90.39}, "sites": [["Zr", "2a", 0, 0, 0], ["Zr", "2a", 0.0025, 0, 0.3707], ["Zr", "2a", 0.0473, 0, 0.6823], ["Zr", "2a", 0.665, 0, 0.1903], ["Zr", "2a", 0.7147, 0, 0.4939], ["Zr", "2a", 0.7173, 0, 0.8711], ["O", "2a", 0.5504, 0, 0.0058], ["O", "2a", 0.6104, 0, 0.6866], ["O", "2a", 0.8093, 0, 0.046], ["O", "2a", 0.8124, 0, 0.3187], ["O", "2a", 0.8975, 0, 0.8155], ["O", "2a", 0.9018, 0, 0.5503], ["N", "2a", 0.0934, 0, 0.1785], ["N", "2a", 0.1531, 0, 0.8607], ["N", "2a", 0.1578, 0, 0.516], ["N", "2a", 0.5596, 0, 0.3595]], "relaxed_in": "r²SCAN", "starting_structure": "a calculated one from the Materials Project"}, "values": {"host_band_gap_eV": 3.88, "stable_charges": [0, -1], "further_charges_may_be_stable": true, "transition_levels": [{"charges": "0/-1", "above_valence_band_eV": 0.41, "below_conduction_band_eV": 3.47}]}, "ground_state": {"method": "r²SCAN", "program": "our DFT code", "energy_above_hull_meV_per_atom": 3, "magnetic_order": "none"}, "notes_on_the_results": {"notes": ["Charges from +1 to −1 were calculated, in a supercell of 80 atoms whose images lie 10.6 Å apart. There, at one mean-value k-point, away from Γ, VASP relaxed twelve defect structures with PBEsol, and then, with r²SCAN, the best at each charge that the defect held. A relaxation stops, often at its first step in the second functional, once it is predicted to gain under 4 meV more in the first or 8 meV in the second, and that gain is counted. One that runs out of steps may have up to 50 meV left. The size correction (after Kumagai and Oba) uses a static permittivity of 13 to 25 by axis. Of three sites it is on the one that is lowest at a charge of −1, by 0.20 and 0.51 eV in PBEsol. Its other charges were started only there, and on another site its levels may differ. Of the six sites that Zr has, only three were calculated.", "VASP then ran HSE06 on two of the defect's structures and on the perfect cell, with the atoms held. Those are the states that were stable in r²SCAN or might become so, and the hybrid hasn't tested any other charge. The valence-band top is the perfect cell's highest level, moved by r²SCAN's step from its k-point to the true top, and the gap of 3.9 eV is HSE06's by our DFT code.", "As the Fermi level rises through the gap, the defect's charge goes from 0 to −1. (0/−1) lies 0.41 eV above the valence-band top and 3.47 eV below the conduction-band bottom. No positive state was found to be stable in the gap (but no starting structure put a second hole into the first one's distortion).", "Counting from the valence-band top, the study from r²SCAN's energies, in the same gap, has (0/−1) at 0.45 eV. That study's energy at a charge of 0 isn't plain r²SCAN's, whose self-interaction tends to spread a carrier. The trapped hole's energy is taken from its orbital, as calculated in the same structure without that carrier.", "At a charge of −1, it has 2 O at 1.84 to 1.88 Å and 2 N at 2.02 Å, where Zr had 4 O at 2.00 to 2.28 Å and 2 N at 2.14 Å (of which 2 O are now 2.50 to 2.54 Å away). At a charge of 0, with one unpaired electron and 72% of the atoms' spin on one N, it has 2 O at 1.82 to 1.86 Å and 2 N at 1.95 to 2.01 Å, where Zr had 4 O at 2.00 to 2.28 Å and 2 N at 2.14 Å (of which 2 O are now 2.52 to 2.61 Å away).", "With self-interaction taken out, the study in r²SCAN traps a hole 0.45 eV from the valence-band top, at a charge of 0. Methods can differ by half an eV or more on such a carrier, even on one structure.", "HSE06 often makes so wide a gap too narrow, by a few tenths of an eV or, in the widest, by over 2 eV, so levels may lie further from one edge or both than is given, and one just inside the true gap may be missed."]}, "run_times": {"this_property": ["Our DFT code, r²SCAN single point (16 atoms, 48 k-points): 8 s on 4 vCPUs (AMD EPYC).", "Our DFT code, HSE06 single point with band energies (16 atoms, 24 k-points, bands at 4 k-points): 72 s on 16 vCPUs (AMD EPYC).", "Our DFT code, r²SCAN single point with band energies (16 atoms, 98 k-points, bands at 4 k-points): 15 s on 4 vCPUs (AMD EPYC).", "Our DFT code, r²SCAN DFPT Γ-point phonons, permittivity and Born charges with their ground state (16 atoms, 48 k-points, further k-points of its own for the field's response): 48 s on 16 vCPUs (AMD EPYC).", "pydefect, finite-size charge corrections, 22 runs: 2 to 4 s each on 4 vCPUs (AMD EPYC), summing to 63 s.", "Its runs, timed or not, include those on the perfect crystal, and the semilocal search for the defect's structures."]}}